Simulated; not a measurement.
{"formula": "LaNb7O12", "space_group": "P2_1/c", "property": "Seebeck coefficient against doping and temperature", "of": {"carriers": "electrons"}, "method": {"name": "Boltzmann equation at a constant relaxation time, on r²SCAN's bands with spin–orbit coupling", "program": "The DFT code and BoltzTraP2 26.3.1", "known_error": "In our tests on 18 doped crystals with gaps under 1 eV in r²SCAN, it missed 76 measured coefficients by 24 μV/K in the median, and nine in ten by under 100. Our checks add no k-points between the lines that a note describes, so a value can occasionally be off by several times what they show, above all where many bands cross near an edge, as in a supercell."}, "notes": ["The undoped values hang on the gap, and the coefficient above all on the assumption that electrons and holes have the same relaxation time. At 300 K they hold only for a perfect crystal, since a real one's defects can outnumber so few carriers.", "Each mass is that of one parabolic band with as many electrons and the same conductivity or Seebeck coefficient. Those are of the electrons alone, and count the undoped crystal's own among them.", "The values without an axis are for grains of all orientations side by side. In so low a symmetry the axes are the conductivity's principal ones, which are found anew at each doping and temperature.", "While one sign of carrier conducts, the coefficient depends on how the relaxation time changes with energy, and not on its length. The second set of values has scattering in proportion to the density of states, which in doped crystals missed measurements by more, nearly always falling short, and sometimes had the wrong sign.", "The highest power factor is sought among the dopings of 10¹⁷ to 10²¹ per cm³ that give the coefficient the carriers' own sign, and leave the Fermi level within 0.5 eV of the gap.", "Doping only moves the Fermi level in the static crystal's bands, which is crude at 10²¹ per cm³. Phonon drag and polarons are left out, and whether the crystal can be so doped or so heated isn't calculated."], "caution": "Some of these results are doubtful; see the notes after them.", "structure": {"cell": {"a": 10.797, "b": 9.226, "c": 10.341, "beta": 104.35}, "sites": [["La", "4e", 0.3335, 0.017, 0.0508], ["Nb", "4e", -0.0001, 0.1146, 0.8398], ["Nb", "4e", 0.1489, 0.6273, 0.9613], ["Nb", "4e", 0.1553, 0.1254, 0.6176], ["Nb", "4e", 0.2799, 0.1159, 0.4075], ["Nb", "4e", 0.2824, 0.6235, 0.2324], ["Nb", "4e", 0.4118, 0.6343, 0.0319], ["Nb", "4e", 0.419, 0.1192, 0.6846], ["O", "2a", 0, 0, 0], ["O", "2c", 0, 0, 0.5], ["O", "4e", 0.0043, 0.2323, 0.6839], ["O", "4e", 0.1363, 0.741, 0.621], ["O", "4e", 0.1388, 0.5056, 0.7839], ["O", "4e", 0.1508, 0.0089, 0.7937], ["O", "4e", 0.1508, 0.236, 0.9541], ["O", "4e", 0.2809, 0.7291, 0.4208], ["O", "4e", 0.2912, 0.2313, 0.2206], ["O", "4e", 0.4139, 0.7304, 0.6873], ["O", "4e", 0.4238, 0.2491, 0.0186], ["O", "4e", 0.4292, 0.502, 0.3562], ["O", "4e", 0.4309, 0.5007, 0.8621]], "relaxed_in": "r²SCAN", "starting_structure": "a calculated one from the Materials Project"}, "values": {"net_doping_per_cm3": [1e+18, 1e+19, 1e+20, 1e+21], "seebeck_coefficient_microvolt_per_K": {"300 K": [-628, -430, -232, -49], "600 K": [-221, -464, -284, -83], "900 K": [-4, -111, -291, -115]}, "seebeck_coefficient_with_scattering_by_density_of_states_microvolt_per_K": {"300 K": [-596, -397, -200, -17], "600 K": [-95, -429, -256, -57], "900 K": [56, -44, -260, -90]}, "seebeck_coefficient_by_axis_microvolt_per_K": {"best conducting": {"300 K": [-606, -408, -209, -28], "600 K": [-207, -446, -261, -71], "900 K": [50, -72, -279, -114]}, "second": {"300 K": [-657, -459, -263, -69], "600 K": [-198, -485, -306, -100], "900 K": [3, -108, -306, -128]}, "third": {"300 K": [-656, -458, -259, -53], "600 K": [-286, -474, -298, -75], "900 K": [-150, -202, -291, -95]}}, "conductivity_over_relaxation_time_1e18_per_ohm_m_s": {"300 K": [0.0097, 0.096, 0.93, 6.2], "600 K": [0.016, 0.066, 0.63, 4.4], "900 K": [0.14, 0.15, 0.46, 3.3]}, "conductivity_over_relaxation_time_by_axis_1e18_per_ohm_m_s": {"best conducting": {"300 K": [0.017, 0.16, 1.5, 7.4], "600 K": [0.022, 0.093, 0.87, 5.3], "900 K": [0.19, 0.19, 0.59, 4.0]}, "second": {"300 K": [0.0075, 0.075, 0.75, 6.9], "600 K": [0.016, 0.064, 0.62, 5.1], "900 K": [0.15, 0.16, 0.49, 3.9]}, "third": {"300 K": [0.005, 0.05, 0.51, 4.2], "600 K": [0.01, 0.041, 0.4, 2.9], "900 K": [0.079, 0.089, 0.3, 2.1]}}, "undoped_seebeck_coefficient_microvolt_per_K": {"300 K": 47, "600 K": 19, "900 K": 9}, "undoped_seebeck_coefficient_with_scattering_by_density_of_states_microvolt_per_K": {"300 K": 408, "600 K": 135, "900 K": 67}, "undoped_seebeck_coefficient_by_axis_microvolt_per_K": {"best conducting": {"300 K": 22, "600 K": 84, "900 K": 64}, "second": {"300 K": 167, "600 K": 53, "900 K": 16}, "third": {"300 K": -57, "600 K": -199, "900 K": -142}}, "undoped_conductivity_over_relaxation_time_1e18_per_ohm_m_s": {"300 K": 2e-05, "600 K": 0.015, "900 K": 0.14}, "undoped_conductivity_over_relaxation_time_by_axis_1e18_per_ohm_m_s": {"best conducting": {"300 K": 3e-05, "600 K": 0.021, "900 K": 0.19}, "second": {"300 K": 1.7e-05, "600 K": 0.015, "900 K": 0.15}, "third": {"300 K": 1.3e-05, "600 K": 0.0087, "900 K": 0.078}}, "undoped_carriers_of_each_sign_per_cm3": {"300 K": 980000000000000.0, "600 K": 1.1e+18, "900 K": 1.5e+19}, "fermi_level_above_the_conduction_band_bottom_eV": {"300 K": [-0.13, -0.07, -0.01, 0.09], "600 K": [-0.29, -0.2, -0.08, 0.07], "900 K": [-0.31, -0.29, -0.17, 0.04]}, "conductivity_mass_in_electron_masses": {"300 K": [2.9, 2.9, 3.0, 4.5], "600 K": [4.3, 4.4, 4.5, 6.3], "900 K": [6.2, 6.3, 6.4, 8.5]}, "seebeck_mass_in_electron_masses": {"300 K": [2.8, 2.8, 2.7, 1.6], "600 K": [2.1, 2.1, 2.1, 1.5], "900 K": [null, 1.8, 1.8, 1.4]}, "highest_power_factor_over_relaxation_time_1e10_W_per_m_K2_s": {"300 K": 5.5, "600 K": 6.2, "900 K": 6.0}, "doping_at_that_power_factor_per_cm3": {"300 K": 2e+20, "600 K": 3e+20, "900 K": 4e+20}, "seebeck_coefficient_at_that_power_factor_microvolt_per_K": {"300 K": -178, "600 K": -194, "900 K": -191}, "gap_of_these_bands_eV": 0.61}, "ground_state": {"method": "r²SCAN", "program": "dft", "energy_above_hull_meV_per_atom": 0, "magnetic_order": "none"}, "notes_on_the_results": {"notes": ["The undoped crystal's own electrons and holes change the coefficient by 10 μV/K or more up to 10¹⁹ per cm³ at 600 K and up to 10²⁰ at 900 K, and the second set's often at heavier doping and lower temperature too. Those values hang on the gap, and on giving electrons and holes the same relaxation time. r²SCAN usually makes a gap too narrow.", "The bands have a gap of 0.61 eV, against a gap of 0.61 eV without spin–orbit coupling. r²SCAN puts empty f bands too low and filled ones too high, so these results would be unreliable if the narrow f bands of La lay near a band edge, which this calculation doesn't tell.", "Within 0.3 eV of their bottom, the conduction bands have minima at Γ (one valley) and at a point near k = (0.5, 0.27, 0) (2 valleys, 0.25 eV higher). Here k is in the reciprocal axes of the conventional cell. Valleys with a barrier of under 15 meV between them count as one. Where two bands cross, the interpolation can make the crossing look like a valley.", "The sums count the calculated bands' states within 1.2 eV of the band edges, with BoltzTraP2's limit on the Fermi function's argument (fd._FD_XMAX) set to 60. For the second set, our script finds the mean squared velocity at each energy in bins of 0.005 meV, on up to eight randomly shifted k-meshes.", "BoltzTraP2 interpolated the bands from 191 k-points that symmetry leaves distinct, and misses further points near the edges by about 2 meV. The crystal's lattice planes lie up to 10.5 Å apart, so each k-point near a band edge was put on a line of 12 across the zone, at right angles to those planes. As a check, the sums were repeated with lines of half as many, and with a Fourier series that is smoother from one line to the next, each time with other random shifts. That changes the given tables of Seebeck coefficients and conductivities by 4% or less, with a coefficient's size taken as at least 86 μV/K and at most 500. A Seebeck mass is also null where the coefficient is under 10 μV/K in size.", "The remaining notes are on the crystal's structure and ground state.", "At its size, the gap in r²SCAN is typically 20 to 40% too narrow, by our tests, and can be under half the real one."]}, "run_times": {"this_property": ["r²SCAN+SOC single point with band energies, 4 runs (80 atoms, 24 k-points): from 3.2 min (bands at 5 k-points) to 4.8 min (bands at 35 k-points) on 16 vCPUs (Intel Xeon), summing to 17 min.", "r²SCAN+SOC single point with band energies, 3 runs (80 atoms, 24 k-points): from 5.5 min to 18 min (both of those: bands at 44 k-points) on 16 vCPUs (Intel Xeon), summing to 39 min.", "BoltzTraP2, band interpolation and Boltzmann transport, 3 runs (80 atoms, 37 bands): from 10 s (113 irreducible k-points) to 14 s (191 irreducible k-points) on 4 vCPUs (AMD EPYC), summing to 35 s.", "BoltzTraP2, band interpolation and search for valleys (80 atoms, 37 bands, 66 irreducible k-points): 3 s on 4 vCPUs (AMD EPYC).", "Together these used 15 vCPU-hours."]}}